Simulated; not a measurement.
{"material": "amorphous Cu₅₆Ca₃₂B₁₂", "family": "amorphous metals", "design": {"base": "Cu", "second": "Ca", "second_percent": 32, "third": "B", "third_percent": 12, "fourth": null, "fourth_percent": 0}, "nominal_atomic_percent": {"B": 12.0, "Ca": 32.0, "Cu": 56.0}, "method": "The learned potential PET-MAD-S 1.6 cooled 6 melts of about 100 atoms (starting temperature 2600 to 2800 K) at 70 to 78 K/ps, with its pressure corrected to DFT's, to 45% of their starting temperature, and then to 300 K in a few ps. r²SCAN then relaxed each glass's atoms and volume at 0 K. So fast a quench leaves more disorder than a real glass has, and the composition may really crystallise or unmix. VASP then calculated the cells in r²SCAN at one k-point, without spin. A cell counts as relaxed if no force is over 0.15 eV/Å. A learned potential proposes how the ions follow a strain, and directions in which it slides are pinned. That can leave one cell's modulus a fifth too high. The moduli are Voigt's averages, an upper bound. Neighbours are counted within the mean of their solid-angle shells (but within 0.4 Å of the sum of their covalent radii for a pair of B or P with B, Si, P or Ge), and their means are over the atoms. The mean bond length averages each kind of bond's median. In the list of neighbours alone, the pairs of Ca with any metal are instead counted up to the first minimum in each pair's radial distribution function, pooled over our metallic glasses: 5.02 Å for Ca–Ca and 3.90 Å for Ca–Cu. Those minima are broad, and cutoffs that were 0.1 Å shorter would lower the count around Ca by 3%. The longest of those pairs needn't touch. The solid-angle shells leave out a large atom's furthest neighbours, so the mean coordination number is under this list's average of 12.8, and the mean bond length is shorter than it would be over this list's pairs. Counts up to those minima weren't in the check against measurements. The formation energy is from the elements' crystals and molecules, whose runs had their own cutoff and k-meshes, with no correction.", "check_against_measurements": {"summary": "Against measurements on amorphous metals, this method's mean error, and its root-mean-square error in a change, were: density 3% high and 9% (31 cases); Young's modulus 9% low and 17% (58 cases, and 2 with no value). Over amorphous materials of all sorts, they were 1% high and 2% for 50 bond lengths, and 1% high and 13% for 53 coordination numbers. No formation energy or thermal conductivity was compared. Magnetisations were compared almost only for alloys rich in Fe, Co and Ni. The spins start parallel, so a dilute alloy can keep a moment here and really be no ferromagnet, as Co₄₅Y₅₅ did, with 0.12 T.", "properties": {"density": {"bar": "missed, with an error in a change of 9%, against a bar of 5.5% and 80% for predicting no change", "least_change_taken_as_resolved": "10%"}, "Young's modulus": {"bar": "missed, with an error in a change of 17% (20% among films), against a bar of 11% and 81% for predicting no change", "least_change_taken_as_resolved": "22%"}}}, "density_g_per_cm3": {"mean": 4.507, "standard_error": 0.016, "cells": 6}, "youngs_modulus_gpa": null, "mean_coordination": {"mean": 11.057, "standard_error": 0.051, "cells": 6}, "mean_bond_length_angstrom": {"mean": 2.886, "standard_error": 0.003, "cells": 6}, "formation_energy_ev_per_atom": {"mean": 0.003, "standard_error": 0.003, "cells": 6}, "reuss_lower_bound_on_youngs_modulus_gpa": null, "neighbours": {"B": {"B": {"number": 0.972, "median_distance_angstrom": 1.627}, "Ca": {"number": 3.875, "median_distance_angstrom": 2.901}, "Cu": {"number": 3.861, "median_distance_angstrom": 2.113}}, "Ca": {"B": {"number": 1.453, "median_distance_angstrom": 2.901}, "Ca": {"number": 7.719, "median_distance_angstrom": 3.847}, "Cu": {"number": 8.964, "median_distance_angstrom": 3.083}}, "Cu": {"B": {"number": 0.827, "median_distance_angstrom": 2.113}, "Ca": {"number": 5.122, "median_distance_angstrom": 3.083}, "Cu": {"number": 4.631, "median_distance_angstrom": 2.512}}}, "notes_on_the_results": {"why_null": "Values of youngs_modulus_gpa and reuss_lower_bound_on_youngs_modulus_gpa that aren't known to be sound are left out.", "remarks": ["Cell 3 gave no elastic constants. They came out unstable, which this method's noise can cause."]}, "run_times": ["melt and quench on the learned potential PET-MAD-S 1.6 (with VASP's single points, to correct its pressure), 6 runs (100 atoms): 4,537 to 5,487 s each on 4 vCPUs (AMD EPYC, Intel Xeon).", "r²SCAN relaxation in VASP, 6 runs (100 atoms): 1,152 to 4,717 s each on 16 vCPUs (AMD EPYC, Intel Xeon).", "r²SCAN elastic constants in VASP, 5 runs (100 atoms): 1,835 to 3,645 s each on 16 vCPUs (AMD EPYC, Intel Xeon).", "r²SCAN elastic constants in VASP, with no result: 2,002 s on 16 vCPUs (Intel Xeon)."]}